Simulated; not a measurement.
{"formula": "La3Ag3Zn8", "space_group": "Immm", "property": "relaxed structure and formation energy", "method": {"name": "r²SCAN", "program": "dft", "known_error": "On alloys and other crystals with few anions or none in our tests, it missed measured formation enthalpies by 0.05 eV per atom and volumes by 1.5% on average. Its competing phases and elements may have used any of our builds. Put on one zero, their energies agreed within 0.13 meV per atom in nine of ten, but about one magnetic run in fifty ended in another state."}, "notes": ["A learned potential took the relaxation's first steps, and DFT finished it. No distortion of lower symmetry was looked for, except any that an order of spins or orbitals brings, so the crystal may be unstable against one.", "The hull is built from a list of measured and predicted phases of these elements, in the same method. Most of those were relaxed by a learned potential and then loosely by DFT, which in a few left the potential's cell as it was.", "In our tests the cohesive energies of 22 transition metals missed by 0.4 eV per atom on average, and a compound carries its elements' errors in proportion.", "The states at the Fermi level are averaged over about 0.1 eV.", "A label such as La1 counts that element's sites, in the structure's order.", "The formation energy is relative to double hcp La, fcc Ag and hcp Zn.", "Our list of phases has no other structure of this formula, so none was compared."], "structure": {"cell": {"a": 4.538, "b": 8.969, "c": 13.684}, "sites": [["La", "2a", 0, 0, 0], ["La", "4i", 0, 0, 0.2995], ["Ag", "2d", 0.5, 0, 0.5], ["Ag", "4h", 0, 0.2089, 0.5], ["Zn", "8l", 0, 0.2802, 0.1362], ["Zn", "8l", 0, 0.359, 0.3329]], "relaxed_in": "r²SCAN", "before_relaxation": {"source": "a calculated one from the Open Quantum Materials Database", "space_group": "Immm", "cell": {"a": 4.584, "b": 9.028, "c": 13.689}, "sites": [["La", "2a", 0, 0, 0], ["La", "4i", 0, 0, 0.2994], ["Ag", "2d", 0.5, 0, 0.5], ["Ag", "4h", 0, 0.2079, 0.5], ["Zn", "8l", 0, 0.2811, 0.1372], ["Zn", "8l", 0, 0.3593, 0.3322]]}}, "values": {"formation_energy_eV_per_atom": -0.332, "energy_above_hull_meV_per_atom": 10, "cohesive_energy_eV_per_atom": 2.63, "band_gap_eV": 0.0, "states_at_fermi_level_per_eV_per_atom": 0.53, "unenhanced_sommerfeld_coefficient_mJ_per_K2_per_mol_of_atoms": 1.26, "density_g_per_cm3": 7.53, "volume_Å3_per_atom": 19.89, "magnetic_order": "none", "dimensions_of_bonding": 3, "is_polar": false, "nearest_neighbours_Å": {"Zn–Zn": 2.53, "Ag–Zn": 2.65, "La–Zn": 3.13}, "neighbours": {"La1": "12 Zn (4 at 3.13 and 8 at 3.46 Å) and 4 Ag at 3.46 Å", "La2": "12 Zn at 3.13 to 3.36 Å and 4 Ag (2 at 3.32 and 2 at 3.56 Å)", "Ag1": "4 Zn at 2.71 Å, 4 Ag at 2.94 Å and 4 La at 3.56 Å [cuboctahedron]", "Ag2": "6 Zn (2 at 2.65 and 4 at 2.94 Å), 2 Ag at 2.94 Å and 4 La (2 at 3.32 and 2 at 3.46 Å)", "Zn1": "3 Zn (2 at 2.62 and 1 at 2.78 Å), 3 Ag (1 at 2.71 and 2 at 2.94 Å) and 4 La (3 at 3.13 and 1 at 3.36 Å)", "Zn2": "4 Zn (1 at 2.53, 2 at 2.62 and 1 at 2.78 Å), 1 Ag at 2.65 Å and 5 La (2 at 3.17, 1 at 3.25 and 2 at 3.46 Å)"}, "lowest_mixture_of_other_formulas": [{"formula": "LaZn4", "space_group": "Cmcm", "share_of_atoms": 0.714, "formation_energy_eV_per_atom": -0.372, "structure_is_from": "the Materials Project"}, {"formula": "La14Ag51", "space_group": "P-6", "share_of_atoms": 0.202, "formation_energy_eV_per_atom": -0.253, "structure_is_from": "the Materials Project"}, {"formula": "LaAg2", "space_group": "Imma", "share_of_atoms": 0.084, "formation_energy_eV_per_atom": -0.3, "structure_is_from": "the Materials Project"}], "energy_above_that_mixture_meV_per_atom": 10}, "notes_on_the_results": {"notes": ["The relaxed crystal is itself among the listed phases, one from OQMD.", "No lower state came from starting with parallel spins. The first, coarse run had moments, which died in the relaxation."]}, "run_times": {"relaxation_and_ground_state": ["The learned potential PET-MAD, first guess at the structure, which DFT may not use (14 atoms): 11 s on 4 vCPUs (AMD EPYC).", "r²SCAN single point, 2 runs (14 atoms): 14 s (135 k-points, light settings) and 19 s (45 k-points, spin-polarised) on 4 vCPUs (AMD EPYC).", "r²SCAN single point, 3 runs (14 atoms): from 11 s to 17 s (both of those: 135 k-points, spin-polarised, light settings) on 16 vCPUs (AMD EPYC), summing to 40 s.", "r²SCAN relaxation, 2 runs (14 atoms, 135 k-points, spin-polarised): 32 s (5 steps) and 40 s (6 steps) on 16 vCPUs (AMD EPYC).", "r²SCAN single point with band energies (14 atoms, 144 k-points, bands at 135 k-points): 18 s on 16 vCPUs (AMD EPYC).", "Together these used 38 vCPU-minutes."]}}